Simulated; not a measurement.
{"material": "amorphous SiO₂/largely crystalline HfO₂ with an oxide layer of 75% Sr and 25% Ho", "family": "dipole layers between amorphous silica and largely crystalline hafnia", "design": {"dopant": "Sr", "codopant": "Ho", "share": 25}, "added_cations_1e14_per_cm2": {"Ho": 1.81, "Sr": 5.44}, "method": "Learned potentials made this structure. NEP89 quenched the two films, and PET-MAD relaxed them, and then, with every mass set to 25 u, melted the middle of the stack at 5000 K, held it at 3200 K for 4.5 ps, cooled it to 1400 K in 9 ps and then to 100 K, and relaxed it. r²SCAN in our DFT code at 500 eV (PAW, Γ point, dipole correction) then relaxed it for up to 12 steps, towards 0.12 eV/Å. Atoms tagged 0 stayed where the potentials put them, and those tagged 2 moved as one body. The undoped stacks' and crystalline oxides' values were calculated beforehand in our DFT code, with the same PAW files. A threshold shift is the vacuum step of a blank, which is the same stack with a layer of HfO₂, less this stack's. The learned potential is poor for open 4f shells, so it melted Y in place of Ho, and only the DFT relaxation tells the two apart. There Ho is trivalent, with its 4f electrons held in the core, so their levels are left out of the gap.", "check_against_measurements": "This method missed its check: for six elements, differences between mean shifts were 0.32 V off, where 0.25 was allowed and predicting no change gives 0.44. That supports a large change's direction, and not its size. The other quantities are unchecked. No measured shift was compared for Ho. Measured with Sr alone, in other stacks: the most negative of five caps of unknown dose (Kirsch et al., Applied Physics Letters, 2008), whose shifts were 0.25 to 0.6 V in size (Sivasubramani et al., VLSI Symposium 2007).", "limits": "There is no silicon channel, gate metal or fixed charge, and the layer was put at the interface by hand. The potentials have no explicit long-range electrostatics. PET-MAD's energies favour large dipoles more than r²SCAN's do, so it probably exaggerates differences between layers. The slab's free faces can set its gap. The melt's height is fixed by an assumed volume for each oxide, which the added thickness mostly repeats.", "note": "This is one small glass. Its step scatters from glass to glass by 0.6 to 1.2 V, depending on the layer, so only the mean of many is a prediction. A state's shares are as our DFT code divides it among the atoms, and another division would give other shares.", "caution": "Some of these results are doubtful; see the notes after them.", "zero_of_the_shifts": "The blank only adds HfO₂ to HfO₂, which should shift nothing, yet its vacuum step lies 0.26 ± 0.05 V from that of the stack with no layer, for an unknown cause. So the zero of these shifts is unsure by about that much, and those from the blank were mostly more negative than the measured ones.", "threshold_shift_of_all_cells_V": {"mean": -0.954, "standard_error": 0.081, "cells": 128, "mean_from_the_stack_with_no_layer": -0.689}, "r2SCAN": {"vacuum_step_hafnia_less_silica_eV": -1.419, "slab_gap_eV": 3.803, "highest_filled_state_shares": {"Si": 0.03, "O": 0.95, "Hf": 0.0, "Sr": 0.02, "Ho": 0.01}, "lowest_empty_state_shares": {"Si": 0.0, "O": 0.39, "Hf": 0.61, "Sr": 0.0, "Ho": 0.0}, "threshold_shift_V": -0.498, "largest_force_left_eV_per_angstrom": 0.197, "dopants": {"Ho": {"effective_coordination_number": 6.07, "oxygen_bond_angstrom": 2.298, "share_of_its_oxygens_on_Si": 0.42, "share_of_its_oxygens_on_Hf": 0.58}, "Sr": {"effective_coordination_number": 5.56, "oxygen_bond_angstrom": 2.556, "share_of_its_oxygens_on_Si": 0.79, "share_of_its_oxygens_on_Hf": 0.48}}, "Si_O_Si_bridges": 39, "oxygens_on_one_Si": 18, "O_O_bonds": 0}, "structure_from_the_learned_potentials": {"cell_angstrom": [10.5, 10.5, 29.0], "elements": "Si Si O O Si O Si O O O O O Si O O O Si O O O O Si O O Si O O O O O Si O O O O O O Si O O Si O O O Si O O O O O O Si O Si O O O Si O Si Si O Si Si Si Si Si O Si O Si O O O O Hf O Hf O O Hf O O Hf Hf Hf O Hf Hf O Hf O O O O O O O O Hf Hf O O O Hf Hf O Hf O O O O O Hf O O Hf Hf O O O Hf O O O O O Hf O O O Hf Hf O O O O Hf Hf Hf O O O O O O Sr O Sr Sr Ho O O Sr O Ho O Sr O Sr O", "tags": "11101100101010010100111100111001100011101110011100100000011110100000011022212222111112112111122221212221221222112112221111211121112221221121212111111111111111111", "positions_angstrom": [[9.87, 7.172, 11.625], [10.203, 3.966, 11.648], [9.402, 7.507, 10.074], [8.092, 8.083, 7.758], [0.175, 2.654, 9.066], [8.97, 2.053, 15.446], [3.524, 4.917, 7.783], [3.116, 3.634, 6.839], [3.43, 7.95, 9.902], [4.098, 6.416, 5.292], [4.684, 3.1, 11.576], [0.769, 2.7, 5.862], [4.425, 8.321, 13.558], [2.774, 8.664, 6.261], [2.64, 6.227, 7.424], [8.753, 0.398, 12.006], [5.498, 5.743, 5.924], [0.42, 3.85, 10.171], [1.29, 6.825, 5.336], [4.812, 10.078, 5.856], [3.61, 5.707, 18.263], [4.828, 3.438, 10.021], [10.079, 5.534, 11.904], [2.591, 10.482, 10.839], [6.309, 0.128, 6.05], [5.06, 5.32, 7.43], [8.127, 2.707, 17.7], [6.159, 4.326, 9.813], [3.579, 4.418, 9.368], [6.863, 2.955, 7.493], [2.055, 2.389, 6.818], [5.081, 2.097, 9.119], [9.7, 9.79, 14.681], [10.346, 6.828, 7.677], [1.585, 2.335, 8.377], [8.13, 5.674, 8.771], [7.82, 4.397, 15.637], [8.754, 1.48, 10.889], [7.534, 1.585, 9.814], [6.619, 6.899, 5.868], [7.498, 5.878, 16.404], [10.104, 1.422, 9.94], [5.958, 6.994, 9.853], [3.594, 10.123, 8.291], [2.75, 7.057, 6.03], [8.842, 3.047, 11.605], [7.481, 5.712, 11.508], [4.55, 7.352, 12.177], [6.418, 1.572, 5.29], [9.166, 7.465, 5.436], [7.554, 7.009, 15.31], [3.431, 10.082, 6.684], [10.021, 4.987, 5.925], [7.791, 7.989, 6.15], [2.642, 0.963, 6.32], [6.151, 4.342, 5.316], [6.517, 0.387, 7.635], [1.968, 3.48, 13.844], [8.953, 7.93, 12.664], [3.488, 9.661, 9.842], [4.922, 7.907, 10.649], [9.66, 3.036, 7.846], [6.997, 5.695, 10.005], [9.029, 7.041, 8.597], [10.364, 6.546, 6.066], [6.956, 3.012, 5.86], [6.589, 1.735, 8.52], [8.534, 3.008, 5.463], [9.867, 3.431, 6.271], [3.442, 2.176, 17.518], [7.68, 2.789, 16.098], [7.341, 9.453, 5.597], [6.013, 7.43, 23.703], [8.405, 9.179, 21.696], [3.205, 0.429, 23.651], [2.378, 5.375, 19.688], [5.684, 2.18, 21.892], [9.822, 0.426, 22.182], [6.012, 0.43, 23.704], [3.156, 9.18, 21.694], [5.547, 5.886, 19.151], [9.687, 0.511, 20.087], [9.545, 3.702, 19.978], [0.478, 7.574, 18.121], [0.592, 1.778, 19.416], [7.157, 9.179, 23.281], [7.252, 0.244, 19.149], [7.497, 2.332, 19.547], [4.571, 7.429, 22.177], [4.344, 4.168, 20.106], [8.757, 5.62, 19.551], [4.515, 7.478, 20.079], [2.913, 4.718, 13.5], [5.684, 5.679, 21.891], [3.155, 2.18, 21.694], [0.763, 0.426, 23.707], [3.155, 5.682, 21.695], [3.017, 9.172, 13.655], [8.453, 3.93, 23.656], [9.475, 0.192, 16.318], [1.909, 5.676, 23.282], [6.012, 3.93, 23.705], [0.434, 9.178, 21.894], [7.191, 7.276, 19.374], [7.158, 5.678, 23.282], [1.908, 2.177, 23.282], [0.406, 1.737, 17.452], [7.158, 2.178, 23.282], [0.763, 3.927, 23.71], [3.204, 3.929, 23.65], [1.899, 3.407, 19.554], [8.756, 5.942, 17.5], [8.405, 2.18, 21.697], [8.268, 9.093, 19.525], [3.923, 0.355, 15.637], [3.205, 7.43, 23.653], [9.821, 7.427, 22.182], [4.572, 3.93, 22.178], [4.505, 0.355, 20.104], [5.691, 2.258, 18.804], [6.215, 2.296, 15.736], [3.759, 2.209, 19.475], [0.433, 5.677, 21.895], [1.373, 10.295, 16.069], [7.525, 10.212, 16.271], [7.037, 4.516, 19.611], [0.432, 2.178, 21.897], [2.32, 1.557, 16.023], [2.107, 0.553, 19.472], [1.885, 7.798, 19.444], [0.765, 7.427, 23.706], [1.91, 9.176, 23.281], [9.821, 3.927, 22.183], [9.605, 9.129, 17.938], [8.454, 7.43, 23.656], [8.454, 0.428, 23.654], [4.28, 7.524, 14.972], [3.366, 9.213, 19.544], [4.572, 0.431, 22.179], [2.943, 9.007, 15.86], [5.683, 9.18, 21.891], [1.67, 7.522, 16.541], [8.405, 5.681, 21.697], [0.553, 5.616, 18.671], [0.891, 7.69, 11.728], [1.651, 3.595, 15.479], [4.228, 0.776, 12.588], [3.98, 9.226, 17.649], [3.643, 5.43, 15.899], [2.411, 5.953, 11.4], [5.641, 0.6, 17.096], [6.063, 5.732, 17.181], [0.67, 3.411, 12.827], [6.773, 4.021, 12.812], [5.058, 9.544, 10.548], [7.785, 8.852, 14.186], [2.52, 1.939, 13.92], [10.268, 4.022, 16.829], [5.692, 9.307, 13.485], [0.563, 9.917, 12.563], [9.674, 7.448, 20.039]]}, "structure_after_r2SCAN": {"cell_angstrom": [10.5, 10.5, 29.0], "elements": "Si Si O O Si O Si O O O O O Si O O O Si O O O O Si O O Si O O O O O Si O O O O O O Si O O Si O O O Si O O O O O O Si O Si O O O Si O Si Si O Si Si Si Si Si O Si O Si O O O O Hf O Hf O O Hf O O Hf Hf Hf O Hf Hf O Hf O O O O O O O O Hf Hf O O O Hf Hf O Hf O O O O O Hf O O Hf Hf O O O Hf O O O O O Hf O O O Hf Hf O O O O Hf Hf Hf O O O O O O Sr O Sr Sr Ho O O Sr O Ho O Sr O Sr O", "tags": "11101100101010010100111100111001100011101110011100100000011110100000011022212222111112112111122221212221221222112112221111211121112221221121212111111111111111111", "positions_angstrom": [[10.017, 7.391, 11.508], [10.183, 4.194, 11.52], [9.394, 7.645, 10.014], [8.092, 8.083, 7.758], [0.186, 2.71, 9.066], [8.923, 2.758, 14.865], [3.524, 4.917, 7.783], [3.116, 3.634, 6.839], [3.475, 7.98, 9.841], [4.098, 6.416, 5.292], [4.722, 3.03, 11.516], [0.769, 2.7, 5.862], [4.649, 8.34, 13.373], [2.774, 8.664, 6.261], [2.64, 6.227, 7.424], [8.478, 0.633, 12.055], [5.498, 5.743, 5.924], [0.396, 4.012, 10.047], [1.29, 6.825, 5.336], [4.812, 10.078, 5.856], [3.769, 6.334, 17.605], [4.837, 3.43, 9.988], [10.043, 5.753, 11.795], [2.682, 10.531, 10.817], [6.309, 0.128, 6.05], [5.06, 5.32, 7.43], [8.262, 3.387, 17.164], [6.161, 4.35, 9.852], [3.588, 4.41, 9.358], [6.863, 2.955, 7.493], [2.055, 2.389, 6.818], [5.078, 2.102, 9.075], [9.953, 10.494, 14.475], [10.346, 6.828, 7.677], [1.585, 2.335, 8.377], [8.13, 5.674, 8.771], [7.977, 5.141, 15.125], [8.728, 1.655, 10.902], [7.562, 1.671, 9.779], [6.619, 6.899, 5.868], [7.66, 6.61, 15.9], [10.134, 1.527, 10.043], [5.973, 7.02, 9.644], [3.594, 10.123, 8.291], [2.75, 7.057, 6.03], [8.847, 3.237, 11.512], [7.416, 5.879, 11.477], [4.704, 7.348, 12.025], [6.418, 1.572, 5.29], [9.166, 7.465, 5.436], [7.672, 7.836, 14.943], [3.431, 10.082, 6.684], [10.021, 4.987, 5.925], [7.791, 7.989, 6.15], [2.642, 0.963, 6.32], [6.151, 4.342, 5.316], [6.517, 0.387, 7.635], [2.083, 3.569, 13.543], [9.295, 8.329, 12.557], [3.541, 9.676, 9.822], [5.003, 7.935, 10.508], [9.66, 3.036, 7.846], [6.984, 5.745, 9.972], [9.029, 7.041, 8.597], [10.364, 6.546, 6.066], [6.956, 3.012, 5.86], [6.589, 1.735, 8.52], [8.534, 3.008, 5.463], [9.867, 3.431, 6.271], [3.648, 2.602, 16.935], [7.735, 3.558, 15.608], [7.341, 9.453, 5.597], [6.092, 8.113, 23.113], [8.484, 9.862, 21.106], [3.284, 1.112, 23.06], [2.504, 6.135, 19.028], [5.763, 2.863, 21.302], [9.901, 1.109, 21.591], [6.092, 1.114, 23.113], [3.235, 9.864, 21.104], [5.678, 6.53, 18.628], [9.758, 1.234, 19.508], [9.699, 4.358, 19.406], [0.52, 8.289, 17.402], [0.663, 2.496, 18.85], [7.236, 9.862, 22.69], [7.35, 0.909, 18.49], [7.594, 3.024, 19.002], [4.65, 8.113, 21.586], [4.447, 4.852, 19.523], [8.941, 6.286, 18.974], [4.518, 8.078, 19.521], [3.169, 4.664, 13.136], [5.763, 6.362, 21.301], [3.234, 2.864, 21.104], [0.842, 1.11, 23.116], [3.234, 6.366, 21.104], [3.218, 9.194, 13.494], [8.532, 4.614, 23.065], [9.337, 0.945, 15.951], [1.988, 6.36, 22.691], [6.092, 4.614, 23.115], [0.513, 9.862, 21.303], [7.264, 7.929, 18.829], [7.237, 6.362, 22.691], [1.987, 2.861, 22.691], [0.415, 2.244, 16.892], [7.237, 2.862, 22.692], [0.842, 4.611, 23.119], [3.283, 4.613, 23.059], [2.03, 4.107, 18.838], [8.959, 6.67, 16.95], [8.484, 2.864, 21.107], [8.292, 9.716, 18.96], [4.044, 0.651, 15.179], [3.284, 8.113, 23.062], [9.9, 8.11, 21.591], [4.651, 4.614, 21.587], [4.6, 1.034, 19.51], [5.797, 2.966, 18.256], [6.207, 3.18, 15.273], [3.852, 2.891, 18.907], [0.512, 6.361, 21.304], [1.74, 10.361, 16.276], [7.439, 10.965, 15.608], [7.198, 5.161, 19.08], [0.511, 2.861, 21.306], [2.372, 1.688, 15.71], [2.189, 1.273, 18.929], [1.976, 8.488, 18.719], [0.844, 8.111, 23.116], [1.989, 9.86, 22.69], [9.9, 4.61, 21.592], [9.533, 9.781, 17.361], [8.533, 8.113, 23.066], [8.533, 1.111, 23.064], [4.525, 7.537, 14.768], [3.415, 9.892, 18.978], [4.652, 1.114, 21.588], [3.233, 9.107, 15.628], [5.762, 9.864, 21.3], [1.688, 7.789, 15.91], [8.484, 6.365, 21.106], [0.637, 6.33, 18.144], [1.068, 7.795, 11.486], [1.885, 3.789, 15.16], [4.334, 0.835, 12.538], [4.394, 9.708, 17.26], [4.212, 5.178, 15.513], [2.499, 6.009, 11.195], [5.672, 1.188, 16.667], [6.288, 6.291, 16.722], [0.716, 3.702, 12.656], [6.715, 4.056, 12.647], [5.136, 9.568, 10.424], [7.97, 9.572, 13.694], [2.343, 1.944, 13.596], [10.483, 4.718, 16.171], [5.822, 9.415, 13.196], [0.887, 10.001, 12.464], [9.762, 8.15, 19.461]]}, "notes_on_the_results": {"known_limit": "Where our DFT code holds a lanthanide's 4f shell in the core, it uses pslibrary's PAW files with an added f projector. That projector was set by agreement with VASP, so a repeat in VASP isn't wholly independent. "}, "run_times": ["melt and quench of 2 cells with the learned potential PET-MAD, 64 runs (161 atoms): 2,515 to 6,656 s each on 4 vCPUs (AMD EPYC, Intel Xeon).", "r²SCAN relaxation in our DFT code, 128 runs (161 atoms): 128 to 1,848 s each on 16 vCPUs (AMD EPYC, Intel Xeon).", "HSE06 single point in our DFT code, 4 runs (161 atoms): 502 to 836 s each on 16 vCPUs (AMD EPYC, Intel Xeon)."]}